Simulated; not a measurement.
{"formula": "V2O5", "space_group": "Pmmn", "property": "point defect", "of": {"defect": "O vacancy", "site": ["O", "4e", 0.25, 0.1032, 0.4852]}, "method": {"name": "HSE06 supercell at one k-point, with the atoms held where r²SCAN+rVV10 left them after a search in PBEsol, and corrected for its size", "program": "VASP 6.6.1, with our DFT code for the band gap and the permittivities, and pydefect 0.10.1 for the correction", "known_error": "Seven anion vacancies' levels were 0.5 eV from measured ones on average."}, "notes": ["Only the nearest neighbours are listed, so longer bonds may be left out.", "In such a compound of V, HSE06's gap may be too wide as well as too narrow, and the levels' depths err with it.", "The remaining notes are on the crystal's structure and ground state.", "A real form can lie above another if it is made at high pressure or temperature. DFT can also misrank two forms, as r²SCAN puts rutile above anatase, and hcp Co above bcc.", "In our tests on thirteen oxides of pentavalent V, the gap in r²SCAN was from 13% narrower than the measured one to 30% wider, and more often wider."], "caution": "Some of these results are doubtful; see the notes after them.", "structure": {"origin_choice": 2, "cell": {"a": 3.535, "b": 11.564, "c": 4.222}, "sites": [["V", "4e", 0.25, 0.1018, 0.1118], ["O", "2a", 0.25, 0.25, 1.0064], ["O", "4e", 0.25, 0.1032, 0.4852], ["O", "4e", 0.25, 0.5687, 0.9962]], "relaxed_in": "r²SCAN+rVV10", "starting_structure": "a measured one from the Crystallography Open Database"}, "values": {"host_band_gap_eV": 3.26, "stable_charges": [2, 1, 0], "further_charges_may_be_stable": true, "transition_levels": [{"charges": "+2/+1", "above_valence_band_eV": 1.88, "below_conduction_band_eV": 1.38}, {"charges": "+1/0", "above_valence_band_eV": null, "below_conduction_band_eV": null}]}, "ground_state": {"method": "r²SCAN+rVV10", "program": "our DFT code", "energy_above_hull_meV_per_atom": 13, "magnetic_order": "none"}, "notes_on_the_results": {"notes": ["Charges from +2 to 0 were calculated, in a supercell of 112 atoms whose images lie 11.0 Å apart. There, at one mean-value k-point, away from Γ, VASP relaxed six defect structures with PBEsol, and then, with r²SCAN+rVV10, the best at each charge that the defect held. A relaxation stops, often at its first step in the second functional, once it is predicted to gain under 4 meV more in the first or 8 meV in the second, and that gain is counted. One that runs out of steps may have up to 50 meV left. The size correction (after Kumagai and Oba) uses a static permittivity of 5 to 27 by axis. Of three sites it is on the one that is lowest at a charge of +2, by 0.05 and 2.22 eV in PBEsol. Its other charges were started only there, and on another site its levels may differ.", "VASP then ran HSE06 on two of the defect's structures and on the perfect cell, with the atoms held. Those are the states that were stable in r²SCAN or might become so, and the hybrid hasn't tested any other charge. The valence-band top is the perfect cell's highest level, moved by r²SCAN's step from its k-point to the true top, and the gap of 3.3 eV is HSE06's by our DFT code.", "As the Fermi level rises through the gap, the defect's charge goes from +2 to +1, then 0. (+2/+1) lies 1.88 eV above the valence-band top and 1.38 eV below the conduction-band bottom. (+1/0) isn't settled: at a charge of 0, a further electron may well be held like the one before it, but this method can't show by how much. It isn't known whether the defect can turn negative.", "Counting from the valence-band top, the study from r²SCAN+rVV10's energies, in the same gap, has (+2/+1) at 2.47 eV; (+1/0) not settled. That study's energy at a charge of +1 isn't plain r²SCAN's, whose self-interaction tends to spread a carrier. The trapped electron's energy is taken from its orbital, as calculated in the same structure without that carrier.", "At a charge of +2, one V atom nearby moves 1.0 Å away from the site, and then has 5 O at 1.71 to 1.99 Å. At a charge of +1, with one unpaired electron and 75% of the atoms' spin on one V, one V atom nearby moves 1.0 Å away from the site, and then has 5 O at 1.67 to 2.00 Å.", "At a charge of +1, HSE06 leaves a force of 2.9 eV/Å, net of any in the perfect cell, on an atom, so that state might gain up to some tenths of an eV by relaxing. With self-interaction taken out, the study in r²SCAN traps an electron 0.79 eV from the conduction-band bottom, at a charge of +1. Methods can differ by half an eV or more on such a carrier, even on one structure.", "The remaining notes are on the crystal's structure and ground state.", "The crystal lies 13 meV per atom above another structure of this formula, one from our own calculations in space group P4/n."]}, "run_times": {"this_property": ["Our DFT code, r²SCAN single point, 2 runs (14 atoms): 7 s (48 k-points) and 10 s (224 k-points) on 4 vCPUs.", "Our DFT code, r²SCAN single point with band energies (14 atoms, 48 k-points, bands at 97 k-points): 6 s on 16 vCPUs (AMD EPYC).", "Our DFT code, r²SCAN single point with band energies, 3 runs (14 atoms): from 6 s (48 k-points, bands at 8 k-points) to 9 s (48 k-points, bands at 31 k-points) on 4 vCPUs (Intel Xeon), summing to 23 s.", "Our DFT code, HSE06 single point with band energies (14 atoms, 64 k-points, bands at 3 k-points): 33 s on 16 vCPUs (AMD EPYC).", "Our DFT code, r²SCAN DFPT Γ-point phonons, permittivity and Born charges with their ground state (14 atoms, 100 k-points, further k-points of its own for the field's response): 23 s on 16 vCPUs (AMD EPYC).", "pydefect, finite-size charge corrections, 14 runs: 2 to 8 s each on 4 vCPUs, summing to 52 s.", "Its runs, timed or not, include those on the perfect crystal, and the semilocal search for the defect's structures."]}}